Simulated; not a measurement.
{"film": "amorphous In–Ga–Zn oxide (In:Ga:Zn = 1:3:6)", "defect": "one added H", "series": "Added H atoms in amorphous In–Ga–Zn oxide (In:Ga:Zn = 1:3:6), from site to site", "method": "Plane-wave PAW DFT in our DFT code, at the one k-point (¼, ¼, ¼) and at the film's own fixed lattice. r²SCAN found the structures, with the middle of a smooth cutoff at 330 eV in the searches and then at 540 eV. HSE06, DD-PBE0 and HISS are single points at those structures, at 510 eV. DD-PBE0 has 1/ε∞ = 0.288 of exact exchange, by the film's calculated ε∞, and HISS is a double range-separated hybrid. An even number of electrons was relaxed without spin, and then tested for a lower magnetic state in r²SCAN, but in the hybrids only at saddles with a narrow gap. \"HSE06, relaxed\" is no single point, but has each structure converged again in HSE06. At each charge DFT relaxed starting structures about the site, and for a full shell that stayed there a learned potential proposed more. The lowest form at the site was taken, which needn't be the lowest in the cell. Where hops were searched, it then settled, step by step, into any lower minimum that it reaches with its electrons kept, either over less than 0.2 eV or, if that minimum is no hop away, by a way no higher than its lowest hop. Values are for the settled form unless they say otherwise. H was searched throughout one sphere, of radius 3.5 Å about an O, so its forms lie at different places. At +1 it's a hydroxyl. At −1 it was searched as H⁻ on metal, and separately as a hydroxyl beside two electrons that metals trap within 4.2 Å of the H, and a level takes the lower of those in each method unless it says otherwise. That second search mostly began by drawing two metals together as the O between them made way. It had no learned potential, hops or settling, so how fast its form arises is unknown, and charge 0 wasn't started from it. A formation energy has the Fermi level at the conduction edge, counts O from ½O₂ and H from ½H₂ at rest, and has Kumagai and Oba's correction for a charge's images. A level (q/q′) is the Fermi level at which those charges tie. Levels are counted from the same method's conduction edge in the perfect cell, with its atoms at rest, so a negative one is in the gap and a positive one in the band. That edge is at Γ, from a 2×2×2 mesh. Electrons that spread over more than a quarter of the atoms are the band's, and give no value. Atoms' shares and charges, lengths and harmonic wavenumbers are r²SCAN's. A free energy adds the ideal gas and three modes for each atom that comes or goes, and no other change in the film's vibrations or edges. To see whether the glass itself had relaxed, each full shell's form was undone, with any missing O put back in the best of up to 25 holes. A form one hop away wasn't, and may include such a gain. It's the end of one of the lowest few hops, and others may end lower. In, Ga and Zn count as bonded to O within 2.65, 2.35 and 2.5 Å, and to H within 2.45, 2.2 and 2.25. A bond to O is broken or made if it passes that by 0.15 Å on both sides. Coordinates are in Å from the O, the vacant site, the H or the middle of two H.", "film's_making": "The film is modelled by 8 cubic, periodic and stoichiometric cells of 154 atoms, with no surface and no hydrogen of their own. A learned potential cooled each from a melt, at 10 K/ps from 1,900 to 700 K, at no pressure. r²SCAN relaxed the cells to zero pressure, though a cube keeps a shear stress of about 1 GPa, and aged them: it put a vacancy (neutral, and +2) or a proton at each O, or a hydride beside each metal atom, relaxed, undid that and relaxed again, and kept any form that was over 0.04 eV lower with no O–O or metal–metal bond. A wider search can still find lower ones. A sputtered or ALD film isn't made so, and its structure may differ.", "known_errors": "At 34 sites r²SCAN's search was repeated with twice the effort and another seed. Of their 60 forms, 49 kept their energy within 0.05 eV. Seven came out lower, by up to 0.4 eV (about 30% of r²SCAN's gap), and four higher, by up to 0.75. Forms in five compositions were relaxed again in cells eight times as large, in r²SCAN at the lower cutoff and with no new search. Some bare vacancies then gave their electrons to the band, and fell by 0.4 to 1.5 eV (30% of r²SCAN's gap or more), so the small cell can hold forms that a film wouldn't. They were all three neutral ones whose filled level lay within 0.3 eV of the conduction edge, three of 13 from there to 0.7, and seven of nine at +1 within 0.6, but none of 13 deeper forms. With electrons kept at the defect, 39 levels moved by 0.05 eV (root mean square; 4% of that gap), and 81 formation energies by 0.06, but 20 others, in which more than five atoms move over 0.5 Å, by 0.18 (15%). At the same structures, 16 r²SCAN levels differed in VASP by 0.04 eV, and 40 formation energies by 0.07 (root mean squares; 3 and 5% of the gap). From each method's conduction edge, 29 levels lay on average 0.57 eV higher in r²SCAN than in the RPA with G₀W₀'s edge, and 0.40 higher in HSE06 (19 and 14% of G₀W₀'s gap). DD-PBE0's and HISS's differed from the RPA's by 2 and 5% of it (root mean squares), though their gaps are 17% wider. Those tests were made before the hydroxyl was searched at −1. With about twice the starts its energy stayed within 0.05 eV at 17 of 24 sites, fell at six, by up to 0.3 eV (about 25% of r²SCAN's gap), and rose at one, by 0.4. A site then also starts from the whole cell's other minima, which lowered about one in eight, by a median of 0.3 eV and up to 1.2. Others may be missed by as much. In cells eight times as large, 20 forms with two electrons trapped beside one H were relaxed again too. Five of the nine whose filled level lay over r²SCAN's conduction edge or within 0.3 eV of it gave them to the band, but none of 11 deeper ones. With their electrons kept, their levels moved by 0.05 eV (root mean square; 3% of r²SCAN's gap). With the hydroxyl, 13 r²SCAN levels differed in VASP by 0.02 eV (2% of the gap), and 11 lay on average 0.57 eV over the RPA's, HSE06's 0.36 over, DD-PBE0's 0.04 under and HISS's 0.06 over (19, 12, 1 and 2% of G₀W₀'s gap). The correction for images puts its whole charge at the H, which by a model of two point charges lowers its level by about 0.02 eV.", "lab_check": "We found no measured thermodynamic level or formation energy of this defect in an amorphous film, so those and their trends with composition are unchecked. r²SCAN and HSE06 make H a shallow donor in crystalline ZnO, In₂O₃ and β-Ga₂O₃, as H or muonium is observed to be, while DD-PBE0 and HISS put its (+1/−1) level 0.3 eV under β-Ga₂O₃'s conduction edge. In dense amorphous InGaZnO₄ each method makes the lowest H⁺ stabler than the lowest H⁻ up to the conduction edge, in all eight cells, and in HSE06 no neutral atom was stable at any of 58 sites, as measured carriers and muons imply. A hydroxyl beside two trapped electrons, which was searched after that check, is stabler than the cell's lowest H⁺ at the edge in one of them in DD-PBE0 and HISS, and in none in r²SCAN or HSE06. With no bar set, H⁻'s filled level there (at the 50 or so sites where it stood out from the valence band) was on average 27% shallower in HSE06 than a measured state that grows with H but may be OH's, and 3 to 6% deeper in HISS and DD-PBE0. Five of hydrogen's harmonic wavenumbers in crystalline ZnO and In₂O₃ were 5.3% from measured ones in r²SCAN (root mean square, with the stretches' anharmonicity taken out), which just misses our bar of 5%. HSE06's gap of amorphous InGaZnO₄ is 21% under measured ones, and DD-PBE0's and HISS's are 8 to 9% over.", "cell": {"atoms": "In7 Ga21 Zn42 O84", "side_Å": 12.48, "film's_density_g/cm³": 5.44}, "site": "cell 8, site 78, an O that was chosen at random, apart from its cell's others", "cell's_gap_eV": {"r²SCAN": 1.4, "HSE06": 2.58, "DD-PBE0": 3.66, "HISS": 3.5, "HSE06, relaxed": 2.62}, "calculated_static_permittivity_in_the_correction": 11.7, "charges": [{"charge": "+1", "starting_structures": "59, of which 7 went to another place or bonding", "hydrogen_is": "a hydroxyl", "hydrogen": [{"nearest_O_Å": 0.991, "next_O_Å": 1.77, "between_those_O_Å": 2.75, "nearest_O's_metals": "Zn at 1.94 Å (4 O), Zn at 1.99 Å (5 O), Zn at 2.07 Å (5 O)", "Bader_charge_e": 0.62}], "from_the_chosen_site_Å": 2.89, "film's_change": {"furthest_move": "O by 0.78 Å", "move_over_0.5_Å": "1 O"}, "atoms_within_3.5_Å_xyz": "H 0.00 0.00 0.00; O 0.26 -0.77 0.57; O -0.54 1.10 -1.28; Zn 0.86 -1.93 -0.87; Zn 1.67 -0.01 1.76; Zn -1.33 -0.96 1.89; O -1.22 -1.68 -1.61; O -1.99 1.17 1.35; Ga -0.69 -0.18 -2.66; Zn -2.30 1.59 -0.49; Zn -0.38 1.91 2.09; O 1.54 1.99 1.49; O 2.96 0.19 0.03; O -0.14 0.10 3.05; Ga 0.30 2.70 -1.73; Zn -3.05 -1.57 -0.62; Ga 2.81 2.06 0.14", "H's_wavenumbers_cm⁻¹": [3216, 1133, 1000], "formation_energy_eV": {"r²SCAN": -0.77, "HSE06": -0.56, "DD-PBE0": -0.14, "HISS": -0.24, "HSE06, relaxed": -0.54}, "of_which_the_images'_correction_in_r²SCAN_eV": 0.14, "to_add_for_a_free_energy_eV": {"for its H, against 0.05 bar of H₂": {"100 °C": 0.45, "250 °C": 0.58}}}, {"charge": "0", "searched_without": "any start from the hydroxyl beside trapped electrons, which with one electron may be a form too, and the lowest", "starting_structures": "2, of which 1 gave electrons to the conduction band", "hydrogen_is": "H on metal", "hydrogen": [{"nearest_O_Å": 2.379, "its_metals": "Zn at 1.70 Å (4 O), Zn at 1.70 Å (4 O)", "Bader_charge_e": -0.33}], "from_the_chosen_site_Å": 3.14, "film's_change": {"furthest_move": "O by 2.00 Å", "move_over_0.5_Å": "3 O", "bonds_broken": "3 Zn–O", "bonds_made": "1 Ga–O and 4 Zn–O"}, "formation_energy_eV": {"r²SCAN": 2.05, "HSE06": 2.6, "DD-PBE0": 2.69, "HISS": 2.96}}, {"charge": "−1", "searched_as": "H⁻ on metal", "starting_structures": "45, of which 19 went to another place or bonding and 2 gave electrons to the conduction band", "hydrogen_is": "H on metal", "hydrogen": [{"nearest_O_Å": 2.577, "its_metals": "Zn at 1.69 Å (4 O), Zn at 1.91 Å (4 O), Zn at 2.00 Å (4 O)", "Bader_charge_e": -0.45}], "from_the_chosen_site_Å": 3.08, "film's_change": {"furthest_move": "O by 2.01 Å", "move_over_0.5_Å": "3 O", "bonds_broken": "3 Zn–O", "bonds_made": "1 Ga–O and 4 Zn–O"}, "atoms_within_3.5_Å_xyz": "H 0.00 0.00 0.00; Zn 1.30 0.74 0.80; Zn -1.56 -0.16 1.08; Zn 0.47 -1.35 -1.40; O -0.52 0.97 2.33; O 1.03 -2.37 0.16; O -1.48 -0.81 -2.22; O 2.69 1.09 -0.77; O -2.26 1.97 0.51; O -0.73 2.01 -2.18; Zn -0.68 2.72 1.30; O 1.23 2.77 0.69; O -1.36 -2.09 1.93; O 1.14 -0.36 -2.93; Zn -0.59 -3.36 0.44; Ga -0.65 0.58 -3.35", "H's_wavenumbers_cm⁻¹": [1260, 938, 703], "highest_filled_Kohn–Sham_level_with_over_8%_on_H,_where_near_or_over_the_valence_edge_eV": {"HSE06": -2.14, "DD-PBE0": -3.19, "HISS": -2.97, "HSE06, relaxed": -2.15}, "formation_energy_eV": {"r²SCAN": 1.03, "HSE06": 0.85, "DD-PBE0": 0.41, "HISS": 0.65, "HSE06, relaxed": 0.83}, "of_which_the_images'_correction_in_r²SCAN_eV": 0.09, "to_add_for_a_free_energy_eV": {"for its H, against 0.05 bar of H₂": {"100 °C": 0.3}}}, {"charge": "−1", "searched_as": "a hydroxyl beside two trapped electrons", "starting_structures": "89, of which 12 went to another place or bonding, 29 gave electrons to the conduction band and 7 trapped their charge elsewhere in the film", "hydrogen_is": "a hydroxyl", "hydrogen": [{"nearest_O_Å": 0.969, "next_O_Å": 2.52, "between_those_O_Å": 3.07, "nearest_O's_metals": "Zn at 1.96 Å (4 O), Zn at 2.01 Å (4 O)", "Bader_charge_e": 0.53}], "trapped_electrons": {"of_the_highest_filled_level": "Ga with 3 O has 19% (and gains 0.73 e), Zn with 3 O has 17% (and gains 0.42 e)", "closest_of_those_metals": "Ga–Zn at 2.55 Å, against 3.13 in the perfect film"}, "from_the_chosen_site_Å": 3.23, "film's_change": {"furthest_move": "O by 1.78 Å", "move_over_0.5_Å": "2 O and 1 Zn", "bonds_broken": "1 Ga–O and 1 Zn–O", "bonds_made": "1 Zn–O"}, "atoms_within_3.5_Å_xyz": "H 0.00 0.00 0.00; O 0.69 0.13 0.67; Ga -1.51 -1.05 -1.36; Zn 0.66 -0.06 -2.25; O -2.03 1.49 0.19; Zn 1.84 -1.41 1.08; Zn 0.47 0.46 2.65; Zn -0.56 2.62 0.73; Zn -2.56 0.18 1.48; O 2.24 1.07 -1.78; O -2.81 -1.25 0.09; O -1.53 -0.32 3.05; O 0.10 2.33 2.53; Zn 3.32 0.96 -0.14", "H's_wavenumbers_cm⁻¹": [3551, 701, 582], "trapped_electrons'_Kohn–Sham_level_eV": {"r²SCAN": -0.74, "HSE06": -1.45, "DD-PBE0": -2.41, "HISS": -2.02, "HSE06, relaxed": -1.44}, "formation_energy_eV": {"r²SCAN": 1.3, "HSE06": 1.09, "DD-PBE0": 0.66, "HISS": 0.88, "HSE06, relaxed": 1.07}, "of_which_the_images'_correction_in_r²SCAN_eV": 0.12, "to_add_for_a_free_energy_eV": {"for its H, against 0.05 bar of H₂": {"100 °C": 0.41}}, "relaxed_at_+1,_in_r²SCAN_at_the_lower_cutoff": {"over_the_form_given_at_+1_eV": 0.66, "film's_furthest_atom_from_its_first_place_Å": 0.9}}], "level_(+1/−1)_from_the_conduction_edge_eV": {"r²SCAN": 0.9, "HSE06": 0.71, "DD-PBE0": 0.27, "HISS": 0.45, "HSE06, relaxed": 0.69}, "that_level_with_each_form_at_−1_eV": {"searched as H⁻ on metal": {"r²SCAN": 0.9, "HSE06": 0.71, "DD-PBE0": 0.27, "HISS": 0.45, "HSE06, relaxed": 0.69}, "searched as a hydroxyl beside two trapped electrons": {"r²SCAN": 1.04, "HSE06": 0.83, "DD-PBE0": 0.4, "HISS": 0.56, "HSE06, relaxed": 0.81}}, "stable_charge_at_the_conduction_edge,_before_any_hop": {"r²SCAN": "+1", "HSE06": "+1", "DD-PBE0": "+1", "HISS": "+1", "HSE06, relaxed": "+1"}, "those_methods_agree_on_it": true, "notes": ["At charge 0, in relaxed HSE06, the electrons lie in the conduction band, so there is no value.", "At charge 0, the program warns of gap_may_close in relaxed HSE06.", "At charge 0, relaxing in HSE06 led to another structure, with a move of 1.7 Å, so that has no value.", "In the first form at −1, the film doesn't go back once the defect is undone, but in r²SCAN stays 0.21 eV over where it began."], "note_on_the_runs": "A run of rough relaxations has up to four, with the time of all and the steps of the longest.", "run_times": ["rough r²SCAN relaxations of a search, in our DFT code, 32 runs (154 to 155 atoms): 39 to 361 s each on 8 vCPUs (AMD EPYC, Intel Xeon).", "relaxations with a learned potential, and not DFT, 2 runs (155 atoms): 6 s each on one shared H100.", "r²SCAN relaxation and single point, in our DFT code, 5 runs (154 to 155 atoms): 138 to 563 s each on 8 vCPUs (AMD EPYC, Intel Xeon).", "single points in HSE06, DD-PBE0, HISS, with the search for lower states, in our DFT code, 4 runs (154 to 155 atoms): 34 to 81 s each on one H200.", "HSE06 relaxation and single point, in our DFT code, 4 runs (154 to 155 atoms): 20 to 48 s each on one H200.", "r²SCAN force constants by finite differences, in our DFT code, 3 runs (155 atoms): 150 to 1,053 s each on 8 vCPUs (AMD EPYC, Intel Xeon).", "the molecule H₂ in each method, in our DFT code (2 atoms): 46 s on one H200.", "rough r²SCAN relaxations of a search, in our DFT code, 25 runs (154 to 155 atoms): 260 to 2,316 s each on 4 vCPUs (AMD EPYC, Intel Xeon).", "single points in HSE06, DD-PBE0, HISS, with the search for lower states, in our DFT code (155 atoms): 1,564 s on 16 vCPUs (Intel Xeon).", "HSE06 relaxation and single point, in our DFT code (155 atoms): 480 s on 16 vCPUs (Intel Xeon).", "r²SCAN relaxation and single point, in our DFT code (154 atoms): 11 s on one H200.", "single points in r²SCAN, HSE06, DD-PBE0, HISS, with the search for lower states, in our DFT code (154 atoms): 93 s on one H200.", "single points in HSE06, with the search for lower states, in our DFT code (154 atoms): 31 s on one H200."]}